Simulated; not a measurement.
{"compound": "Al(C13H35N3Si3)Cl", "formula": "C13H35AlClN3Si3", "g_per_mol": 380.1, "ligands_with_charges_guessed_from_their_bond_lengths": {"C13H35N3Si3": "C[Si](C)(C)[N-]CCN(CC[N-][Si](C)(C)C)[Si](C)(C)C, bound by 3 N", "Cl": "[Cl-], bound by 1 Cl"}, "crystal": "The start is a measured structure (at 200 K, Norbert Emig et al., 1996, doi:10.1021/ja953700q; COD 4117153). As it's used here, it's in P2_1/c and is made of molecules, with 4 C13H35AlClN3Si3 in a primitive cell.", "method": "Plane-wave PAW DFT in VASP 6.6.1, at 520 eV, without spin–orbit coupling. rev-vdW-DF2 relaxed the crystal, with its cell and in its starting symmetry unless a mode at Γ proved clearly unstable, and the free molecule. r²SCAN-D4, r²SCAN+rVV10 and, in all but the dearest crystals, PBE0-D4 are single points on those structures. The compound is taken to stay this crystal and to evaporate whole: melting, other crystal forms, the loss of a ligand and decomposition weren't calculated, so a value doesn't show that it can be sublimed. Each molecule is in a cube that keeps it over 9 Å from its images, with a dipole correction. The crystal's k-mesh is 2×2×1 for its energies, in a primitive cell of 10.1×13.2×16.2 Å, and repeats over at least 10.5 Å for its relaxation. PBE0's exact exchange is cut off at 7 Å in both phases. No larger or smaller molecule was tried in the vapour. Its vibrations weren't calculated, so it has no vapour pressure, and the crystal's stability is untested.", "known_errors": ["In a check against measurements, rev-vdW-DF2 met our marks for enthalpies and temperatures, but missed our mark for changes between like compounds. They're mostly halides, carbonyls, cyclopentadienyls and β-diketonates, with no amide or alkoxide. Some vibrations, single points and gases' shapes were redone after its first scores.", "On 69 measured crystals the enthalpy's mean error was 13% in rev-vdW-DF2, 13% in r²SCAN-D4, 19% in r²SCAN+rVV10 and 11% in PBE0-D4, with biases of +8%, +3%, +17% and +3%. Part of that is the measurements', as two of one compound differ by 13% on average, in the 39 that have several. In rev-vdW-DF2 the change between 92 like pairs was off by 14 kJ/mol (81% of its mean size), with the right sign in 40 of the 53 changes of 10 kJ/mol or more.", "On 29, the kelvins at which a measured pressure is reached were off by 8%, 12%, 8% and 12%, in that order of methods, and the pressures by a mean 1.0, 1.6, 1.0 and 1.7 powers of ten. For the 16 metal-organics, hypothetical packings included, log10 of the calculated pressure over the measured one averaged +1.2, +1.9, +0.1 and +2.4, and 9 M(acac)3's entropies of sublimation were 12 to 20% too high, which r²SCAN+rVV10's high enthalpies offset.", "Hypothetical packings were off by 24% in 25 enthalpies and 15% in 6 temperatures, in rev-vdW-DF2. The worst temperature, ZrBr4's, was off by -44%.", "A second DFT program, our DFT code, repeated 44 early crystals' static energies on the same structures. It differed by a mean 1.5% in r²SCAN+rVV10, but was always lower in rev-vdW-DF2: by 4 to 7% for compounds with carbon, and by up to 18% for halides.", "In small crystals, 680 eV (six tested) or finer grids (five) moved the static energies by 0.6% at most. Another 3 Å on the least vacuum and the mesh's least repeat (eleven) moved them by up to 0.3%, or 2% in SbI3. A larger cell for the vibrations moved six crystals' entropies by up to 1.6%, and their lowest optical modes by up to 7%, but in 39 whose first cell had forces of over 0.04 eV/Å it moved the entropy by up to 6%, and in 17 of those a low mode by 10 to 58%. ", "For a random 30 early molecules of over 35 atoms, a longer search of the gas's shapes, from another seed, gained at most 0.6 kJ/mol (0.3% of the static energy). "], "spin": {"net_unpaired_electrons": "0", "about": "No other spin of the crystal's own molecule was calculated."}, "sublimation": [{"change": "Al(C13H35N3Si3)Cl, crystal → Al(C13H35N3Si3)Cl, gas", "static_energy_kJ_per_mol": {"rev-vdW-DF2": 134.8, "r²SCAN-D4": 119.6, "r²SCAN+rVV10": 133.2, "PBE0-D4": 118.7, "range": "16.1 kJ/mol, 13% of their mean size"}, "enthalpy_at_298_K_kJ_per_mol_guessed_as_2RT_less": {"rev-vdW-DF2": 129.9, "r²SCAN-D4": 114.6, "r²SCAN+rVV10": 128.2, "PBE0-D4": 113.8, "range": "16.1 kJ/mol, 13% of their mean size"}}], "parts_of_the_first_static_energy_kJ_per_mol": {"parting_the_rigid_molecules_in_rev-vdW-DF2": 143.2, "their_relaxing_in_the_gas_in_rev-vdW-DF2": -8.3, "the_D4_term_of_r²SCAN-D4": 80.9, "the_D4_term_of_PBE0-D4": 128.8}, "in_rev-vdW-DF2": {"mean_bonds_Å": {"measured": {"Al–Cl": 2.144, "Al–N": 1.871}, "relaxed_crystal": {"Al–Cl": 2.177, "Al–N": 1.892}, "gas": {"Al–Cl": 2.157, "Al–N": 1.9}}, "crystal": {"density_g_per_cm3": 1.165, "short_contacts_between_molecules_Å": {"Cl···H": 2.72, "H···H": 2.12, "Si···H": 3.17}, "space_group": "P2_1/c", "hall_symbol": "-P 2ybc", "cell_Å_and_degrees": [16.165, 10.135, 13.244, 90.0, 92.205, 90.0], "fractional_sites": "Cl 0.6480 0.0155 0.6678; Si 0.8989 0.1306 0.6398; Si 0.7712 0.8916 0.9375; Si 0.5869 0.3529 0.8097; Al 0.7332 0.1212 0.7702; N 0.8190 0.1987 0.7062; N 0.7426 0.0476 0.8956; N 0.6947 0.2961 0.8256; C 0.8351 0.3263 0.7564; C 0.7091 0.1375 0.9708; C 0.7523 0.3926 0.7771; C 0.7191 0.2802 0.9366; C 0.9405 0.2538 0.5476; C 0.9891 0.0802 0.7261; C 0.8598 0.9789 0.5711; C 0.8033 0.7901 0.8265; C 0.8600 0.9011 0.0336; C 0.6827 0.8100 0.0020; C 0.5582 0.3601 0.6716; C 0.5819 0.5216 0.8669; C 0.5190 0.2317 0.8732; H 0.8703 0.3940 0.7087; H 0.8725 0.3161 0.8283; H 0.7426 0.1301 0.0453; H 0.6433 0.1163 0.9841; H 0.7607 0.4808 0.8254; H 0.7228 0.4237 0.7044; H 0.7850 0.3068 0.9453; H 0.6842 0.3489 0.9836; H 0.9821 0.2044 0.4953; H 0.9774 0.3309 0.5871; H 0.8918 0.3042 0.5015; H 0.9711 0.0031 0.7799; H 0.0407 0.0414 0.6826; H 0.0135 0.1643 0.7711; H 0.9082 0.9412 0.5220; H 0.8448 0.8994 0.6240; H 0.8037 0.9977 0.5235; H 0.8220 0.6906 0.8524; H 0.8573 0.8336 0.7903; H 0.7529 0.7794 0.7683; H 0.8792 0.8018 0.0589; H 0.8423 0.9558 0.1015; H 0.9143 0.9508 0.0033; H 0.6989 0.7102 0.0294; H 0.6270 0.8020 0.9517; H 0.6656 0.8680 0.0687; H 0.5867 0.4438 0.6329; H 0.4904 0.3730 0.6639; H 0.5743 0.2681 0.6326; H 0.5179 0.5582 0.8568; H 0.6227 0.5920 0.8293; H 0.5981 0.5228 0.9485; H 0.4542 0.2563 0.8522; H 0.5254 0.2354 0.9562; H 0.5308 0.1298 0.8484"}, "gas": {"Al(C13H35N3Si3)Cl": {"search": "The learned potential OrbMol-v2 relaxed 24 shaken starts, with any groups turned, and no other isomer tried. DFT relaxed the shape that it has in the crystal's start, and the potential's lowest. They ended within 0.3 kJ/mol.", "ligand_atoms_at_bonding_distance": "Al has 1 Cl and 3 N", "dipole_D": 5.5, "structure_Å": "Cl 1.578 1.460 1.070; Si -1.091 -1.183 2.872; Si 2.359 -1.917 -1.240; Si -1.164 2.658 -1.358; Al 0.252 0.040 0.131; N -1.016 -0.697 1.210; N 0.993 -0.855 -1.277; N -1.178 0.846 -1.102; C -2.213 -0.874 0.380; C 0.496 -0.339 -2.550; C -2.453 0.413 -0.419; C -0.972 0.066 -2.382; C -2.415 -0.189 3.781; C -1.547 -3.010 2.999; C 0.567 -0.897 3.700; C 3.899 -1.086 -1.943; C 2.649 -2.374 0.561; C 2.020 -3.476 -2.244; C -1.373 3.491 0.304; C -2.610 3.097 -2.473; C 0.454 3.129 -2.165; H -3.122 -1.068 0.981; H -2.117 -1.736 -0.314; H 0.531 -1.101 -3.354; H 1.088 0.524 -2.919; H -3.258 0.299 -1.167; H -2.742 1.203 0.292; H -1.576 -0.851 -2.303; H -1.340 0.639 -3.252; H -2.518 -0.520 4.827; H -3.407 -0.291 3.310; H -2.156 0.882 3.789; H -1.634 -3.331 4.051; H -2.511 -3.226 2.509; H -0.781 -3.639 2.516; H 0.505 -1.198 4.759; H 1.369 -1.489 3.233; H 0.865 0.161 3.664; H 4.771 -1.761 -1.928; H 4.154 -0.186 -1.359; H 3.744 -0.774 -2.989; H 3.490 -3.080 0.652; H 1.760 -2.858 0.998; H 2.894 -1.488 1.169; H 1.819 -3.249 -3.304; H 1.147 -4.018 -1.845; H 2.885 -4.160 -2.218; H -2.401 3.417 0.690; H -1.145 4.563 0.185; H -0.681 3.086 1.057; H -2.640 4.191 -2.606; H -3.575 2.796 -2.035; H -2.535 2.649 -3.476; H 1.317 2.785 -1.576; H 0.508 4.229 -2.227; H 0.545 2.737 -3.189"}}}, "run_times": ["r²SCAN single point on a molecule, to choose its spin, in VASP (56 atoms): 71 s on 16 vCPUs (AMD EPYC).", "rev-vdW-DF2 relaxation of a crystal and its cell in VASP (224 atoms): 1,243 s on 32 vCPUs (AMD EPYC).", "single points on a crystal, up to r²SCAN+rVV10, in VASP (224 atoms): 701 s on 32 vCPUs (AMD EPYC).", "single points on a crystal, up to PBE0, in VASP (224 atoms): 3,172 s on 32 vCPUs (AMD EPYC).", "rev-vdW-DF2 single point on a molecule in its crystal's shape, in VASP (56 atoms): 170 s on 16 vCPUs (AMD EPYC).", "a search of a molecule's shapes, with the learned potential OrbMol-v2 (56 atoms): 116 s on 8 vCPUs (Intel Xeon).", "rev-vdW-DF2 relaxation of a molecule in VASP, 2 runs (56 atoms): 491 to 1,184 s each on 16 vCPUs (AMD EPYC, Intel Xeon).", "single points on a molecule, up to r²SCAN+rVV10, in VASP (56 atoms): 775 s on 16 vCPUs (AMD EPYC).", "single points on a molecule, up to PBE0, in VASP (56 atoms): 639 s on 16 vCPUs (AMD EPYC)."]}